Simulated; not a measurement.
{"formula": "YBi(AsO4)2", "space_group": "I-4m2", "property": "relaxed structure and formation energy", "method": {"name": "r²SCAN", "program": "dft", "known_error": "On oxides and halides in our tests, it missed measured formation enthalpies by 0.07 eV per atom and volumes by 1% on average. Its competing phases and elements may have used any of our builds. Put on one zero, their energies agreed within 0.13 meV per atom in nine of ten, but about one magnetic run in fifty ended in another state."}, "notes": ["A learned potential took the relaxation's first steps, and DFT finished it. No distortion of lower symmetry was looked for, except any that an order of spins or orbitals brings, so the crystal may be unstable against one.", "The values with spin–orbit coupling rest on a further run, with no atom moved. All the others leave it out. In our tests on four compounds of Pb, formation energies lay 0.12 eV per atom below measured enthalpies on average without the coupling, and 0.03 below with it.", "The hull is built from a list of measured and predicted phases of these elements, in the same method. Most of those were relaxed by a learned potential and then loosely by DFT, which in a few left the potential's cell as it was.", "In our tests the cohesive energies of 22 transition metals missed by 0.4 eV per atom on average, and a compound carries its elements' errors in proportion.", "Without spin–orbit coupling, which lowers free atoms of Tl, Pb, Bi and Po, the cohesive energy is too high.", "A label such as As1 counts that element's sites, in the structure's order.", "Our list of phases has no other structure of this formula, so none was compared.", "With spin–orbit coupling a gap in r²SCAN is usually too narrow, so it needn't be nearer the real one than the gap without."], "structure": {"cell": {"a": 7.176, "c": 6.371}, "sites": [["Y", "2a", 0, 0, 0], ["Bi", "2c", 0, 0.5, 0.25], ["As", "2b", 0, 0, 0.5], ["As", "2d", 0, 0.5, 0.75], ["O", "8i", 0.1764, 0, 0.676], ["O", "8i", 0.3171, 0, 0.0825]], "relaxed_in": "r²SCAN", "before_relaxation": {"source": "a calculated one, made by putting other elements into a structure from the Materials Project or the Crystallography Open Database and relaxing it with the learned potential PET-OMat", "space_group": "I-4m2", "cell": {"a": 7.275, "c": 6.429}, "sites": [["Y", "2a", 0, 0, 0], ["Bi", "2c", 0, 0.5, 0.25], ["As", "2b", 0, 0, 0.5], ["As", "2d", 0, 0.5, 0.75], ["O", "8i", 0.176, 0, 0.6798], ["O", "8i", 0.317, 0, 0.0792]]}}, "values": {"formation_energy_eV_per_atom": -2.013, "energy_above_hull_meV_per_atom": 13, "cohesive_energy_eV_per_atom": 4.92, "band_gap_eV": 3.9, "gap_is_direct": true, "least_direct_gap_eV": 3.9, "density_g_per_cm3": 5.83, "volume_Å3_per_atom": 13.67, "magnetic_order": "none", "formation_energy_with_spin_orbit_eV_per_atom": -1.963, "band_gap_with_spin_orbit_eV": 3.33, "least_direct_gap_with_spin_orbit_eV": 3.4, "dimensions_of_bonding": 3, "is_polar": false, "nearest_neighbours_Å": {"As–O": 1.69, "Y–O": 2.34, "Bi–O": 2.37}, "neighbours": {"Y": "8 O (4 at 2.34 and 4 at 2.42 Å) [distorted YO₈ triangular dodecahedron]", "Bi": "8 O (4 at 2.37 and 4 at 2.49 Å)", "As1": "4 O at 1.69 Å [AsO₄ tetrahedron, angles 97 to 116°]", "As2": "4 O at 1.69 Å [AsO₄ tetrahedron, angles 102 to 113°]", "O1": "1 As at 1.69 Å, 1 Bi at 2.37 Å and 1 Y at 2.42 Å", "O2": "1 As at 1.69 Å, 1 Y at 2.34 Å and 1 Bi at 2.49 Å"}, "shortest_distances_of_other_pairs_Å": {"Y–Bi": 3.93}, "lowest_mixture_of_other_formulas": [{"formula": "BiAsO4", "space_group": "I4_1/a", "share_of_atoms": 0.5, "formation_energy_eV_per_atom": -1.43, "structure_is_from": "the Materials Project"}, {"formula": "YAsO4", "space_group": "I4_1/amd", "share_of_atoms": 0.5, "formation_energy_eV_per_atom": -2.621, "structure_is_from": "the Materials Project"}], "energy_above_that_mixture_meV_per_atom": 13}, "notes_on_the_results": {"notes": ["Through its 8 O, Y shares edges with 4 Bi and 2 As, and corners with 4 As. Through its 8 O, Bi shares edges with 4 Y and 2 As, and corners with 4 As. Through its 4 O, As1 shares edges with 2 Y, and corners with 4 Bi. Through its 4 O, As2 shares edges with 2 Bi, and corners with 4 Y.", "The formation energy is relative to hcp Y (ferromagnetic in r²SCAN, unlike the real metal; the moments lower that metal by about 40 meV per Y atom), rhombohedral Bi, black As (not its usual form) and O₂ molecules.", "No moments survive from a start with parallel spins.", "The band gap is direct, at the zone-boundary point k = (0.5, 0.5, 0). Here k is in the reciprocal axes of the conventional cell.", "Without spin–orbit coupling, a wide gap in r²SCAN of an oxide of Bi is typically within about 10% of the measured edge of absorption."]}, "run_times": {"relaxation_and_ground_state": ["r²SCAN single point, 3 runs (12 atoms): from 9 s (32 k-points) to 15 s (256 k-points) on 4 vCPUs (AMD EPYC), summing to 37 s.", "r²SCAN relaxation (12 atoms, 4×4×4 k-mesh, 4 steps): 13 s on 4 vCPUs (AMD EPYC).", "r²SCAN single point with band energies, 2 runs (12 atoms, 4×4×4 k-mesh): 11 s (bands at 27 k-points) and 19 s (bands at 60 k-points) on 4 vCPUs (AMD EPYC).", "r²SCAN+SOC single point with band energies (12 atoms, 32 k-points, bands at 8 k-points): 24 s on 4 vCPUs (AMD EPYC).", "r²SCAN+SOC single point with band energies (12 atoms, 32 k-points, with a search for the band edges over many further k-points): 11 s on 16 vCPUs (AMD EPYC).", "Together these used 9.9 vCPU-minutes."]}}